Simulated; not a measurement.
{"material": "amorphous SiO₂/largely crystalline HfO₂ with an oxide layer of 50% Cs and 50% Nb", "family": "dipole layers between amorphous silica and largely crystalline hafnia", "design": {"dopant": "Cs", "codopant": "Nb", "share": 50}, "added_cations_1e14_per_cm2": {"Cs": 3.63, "Nb": 3.63}, "method": "Learned potentials made this structure. NEP89 quenched the two films, and PET-MAD relaxed them, and then, with every mass set to 25 u, melted the middle of the stack at 5000 K, held it at 3200 K for 4.5 ps, cooled it to 1400 K in 9 ps and then to 100 K, and relaxed it. r²SCAN at 500 eV (PAW, Γ point, dipole correction) then relaxed it for up to 12 steps, towards 0.12 eV/Å. Atoms tagged 0 stayed where the potentials put them, and those tagged 2 moved as one body. The undoped stacks' and crystalline oxides' values were calculated beforehand in the DFT code, with the same PAW files. A threshold shift is the vacuum step of a blank, which is the same stack with a layer of HfO₂, less this stack's.", "check_against_measurements": "This method missed its check: for six elements, differences between mean shifts were 0.32 V off, where 0.25 was allowed and predicting no change gives 0.44. That supports a large change's direction, and not its size. The other quantities are unchecked. No measured shift was compared for Cs. No measured shift was compared for Nb.", "limits": "There is no silicon channel, gate metal or fixed charge, and the layer was put at the interface by hand. The potentials have no explicit long-range electrostatics. PET-MAD's energies favour large dipoles more than r²SCAN's do, so it probably exaggerates differences between layers. The slab's free faces can set its gap. The melt's height is fixed by an assumed volume for each oxide, which the added thickness mostly repeats.", "note": "This is one small glass. Its step scatters from glass to glass by 0.6 to 1.2 V, depending on the layer, so only the mean of many is a prediction. A state's shares are as the DFT code divides it among the atoms, and another division would give other shares.", "zero_of_the_shifts": "The blank only adds HfO₂ to HfO₂, which should shift nothing, yet its vacuum step lies 0.26 ± 0.05 V from that of the stack with no layer, for an unknown cause. So the zero of these shifts is unsure by about that much, and those from the blank were mostly more negative than the measured ones.", "threshold_shift_of_all_cells_V": {"mean": -1.12, "standard_error": 0.103, "cells": 126, "mean_from_the_stack_with_no_layer": -0.86}, "r2SCAN": {"vacuum_step_hafnia_less_silica_eV": -0.061, "slab_gap_eV": 2.753, "highest_filled_state_shares": {"Si": 0.0, "O": 0.95, "Hf": 0.03, "Nb": 0.01, "Cs": 0.0}, "lowest_empty_state_shares": {"Si": 0.03, "O": 0.31, "Hf": 0.0, "Nb": 0.66, "Cs": 0.0}, "threshold_shift_V": -0.901, "largest_force_left_eV_per_angstrom": 0.057, "dopants": {"Cs": {"effective_coordination_number": 5.21, "oxygen_bond_angstrom": 3.068, "share_of_its_oxygens_on_Si": 0.6, "share_of_its_oxygens_on_Hf": 0.3}, "Nb": {"effective_coordination_number": 4.86, "oxygen_bond_angstrom": 1.923, "share_of_its_oxygens_on_Si": 0.22, "share_of_its_oxygens_on_Hf": 0.61}}, "Si_O_Si_bridges": 44, "oxygens_on_one_Si": 8, "O_O_bonds": 0}, "structure_from_the_learned_potentials": {"cell_angstrom": [10.5, 10.5, 30.0], "elements": "Si O Si O O Si Si O Si O O O O Si O Si O O O O Si O Si O O Si Si Si O O O O Si O O Si O O O Si O O O Si O Si O O O O O O O Si Si O O O O O O O Si Si Si O Si O O Si O O Hf Hf Hf Hf Hf O O O Hf Hf O Hf Hf O O O O O O Hf O O O O O O Hf Hf O Hf O O O O O O Hf O O O Hf O Hf O Hf Hf O O O O O Hf O Hf O O O O O Hf Hf O Hf Hf O O O O O O O O O Nb O O O Cs Nb O Cs Cs O O Nb O O O O Cs O Nb", "tags": "11110010100100000000010111100001010100101010001010110011000111111111001122212222211122112112121211111212111212122212112122121212122112212111212211111111111111111111", "positions_angstrom": [[6.968, 4.733, 9.081], [6.676, 4.017, 12.271], [2.998, 2.649, 13.195], [9.378, 0.998, 20.756], [0.617, 8.298, 5.786], [5.634, 7.336, 8.466], [5.235, 4.252, 11.501], [6.863, 6.361, 8.916], [9.054, 9.944, 11.266], [8.092, 10.269, 7.862], [0.619, 5.64, 5.921], [4.893, 7.934, 9.755], [3.835, 1.949, 5.296], [0.667, 4.243, 6.752], [4.625, 6.351, 7.64], [8.202, 0.136, 6.268], [4.425, 3.103, 7.537], [7.179, 9.641, 5.456], [0.771, 4.534, 8.35], [8.822, 2.155, 8.496], [4.677, 1.736, 8.375], [5.627, 4.212, 9.904], [8.435, 2.931, 7.129], [4.126, 10.166, 10.891], [4.474, 5.666, 11.661], [2.966, 6.262, 11.684], [3.205, 1.001, 10.74], [1.352, 7.004, 6.382], [7.817, 1.752, 6.145], [5.42, 7.312, 5.294], [9.778, 3.491, 6.429], [0.016, 9.829, 10.504], [3.579, 0.453, 5.938], [9.443, 4.061, 12.389], [2.006, 3.444, 6.319], [3.672, 8.69, 10.456], [9.753, 10.49, 5.787], [1.272, 7.04, 8.015], [2.331, 8.807, 9.58], [5.799, 8.831, 5.86], [3.22, 7.864, 11.773], [2.869, 7.014, 5.833], [2.807, 1.31, 12.281], [7.788, 0.97, 8.91], [6.238, 1.427, 8.699], [0.658, 9.84, 6.283], [8.159, 4.236, 10.071], [2.009, 0.063, 5.729], [10.053, 6.413, 9.905], [0.725, 9.852, 7.892], [8.069, 0.463, 10.414], [3.295, 3.727, 17.118], [3.978, 0.544, 7.516], [3.627, 3.347, 6.141], [9.275, 6.992, 11.22], [1.897, 0.831, 9.82], [5.976, 8.555, 7.453], [4.214, 4.76, 5.542], [7.401, 4.099, 7.652], [9.084, 10.259, 12.796], [8.565, 8.4, 10.986], [4.072, 2.031, 9.868], [8.098, 4.537, 11.651], [0.935, 5.951, 9.175], [2.73, 2.399, 16.346], [4.288, 3.278, 12.397], [1.176, 9.941, 9.416], [7.979, 6.142, 11.741], [4.566, 9.791, 5.378], [4.319, 6.324, 6.038], [3.355, 2.362, 14.749], [2.088, 5.84, 10.353], [6.931, 4.378, 23.174], [9.518, 2.625, 24.273], [4.268, 9.628, 24.265], [2.498, 4.358, 18.902], [9.52, 9.625, 24.27], [8.371, 0.879, 24.698], [5.522, 6.126, 22.69], [2.8, 6.127, 22.885], [1.684, 4.378, 23.177], [5.169, 6.053, 20.494], [1.805, 2.491, 19.228], [0.189, 2.568, 20.525], [9.517, 6.124, 24.272], [5.562, 4.381, 24.649], [1.486, 7.894, 21.051], [0.801, 7.042, 18.913], [0.312, 7.88, 24.639], [6.64, 7.847, 21.017], [6.815, 2.582, 19.113], [1.684, 7.878, 23.169], [1.29, 9.666, 19.041], [8.37, 4.378, 24.701], [4.232, 1.038, 20.353], [0.311, 4.374, 24.646], [9.226, 2.209, 15.505], [8.87, 6.124, 19.46], [10.121, 3.849, 16.643], [2.677, 0.658, 19.099], [3.473, 6.192, 19.036], [6.933, 7.873, 23.17], [0.758, 4.676, 17.985], [2.797, 2.63, 22.889], [6.673, 0.809, 21.058], [1.59, 3.425, 13.059], [9.398, 7.982, 20.907], [0.273, 2.62, 22.691], [5.469, 2.617, 20.623], [8.052, 6.124, 22.879], [6.407, 6.142, 18.956], [5.518, 2.636, 22.689], [6.934, 0.878, 23.171], [2.797, 9.629, 22.877], [0.004, 9.707, 20.621], [5.56, 0.88, 24.638], [7.864, 0.764, 19.316], [5.282, 9.537, 20.566], [8.371, 7.871, 24.698], [1.458, 0.783, 21.054], [8.047, 2.63, 22.884], [3.121, 7.882, 24.696], [6.635, 9.589, 19.112], [4.268, 2.63, 24.275], [3.85, 9.451, 19.062], [1.682, 0.878, 23.171], [0.585, 7.318, 15.592], [3.121, 0.876, 24.696], [10.409, 4.918, 14.906], [0.27, 9.629, 22.685], [5.562, 7.878, 24.642], [8.026, 7.95, 19.332], [7.75, 4.513, 19.145], [3.12, 4.381, 24.706], [4.269, 6.128, 24.275], [10.492, 6.181, 20.564], [5.52, 9.624, 22.682], [4.198, 4.102, 20.186], [9.024, 7.724, 17.462], [6.591, 4.438, 21.049], [0.277, 6.123, 22.692], [4.124, 7.805, 20.794], [0.311, 0.873, 24.645], [8.044, 9.625, 22.888], [9.157, 9.685, 19.08], [9.525, 0.927, 16.77], [7.808, 0.48, 17.141], [2.222, 5.875, 13.052], [10.313, 6.726, 12.465], [6.934, 1.417, 13.926], [2.627, 7.928, 19.321], [9.734, 1.977, 18.341], [3.756, 6.336, 15.79], [1.313, 9.552, 13.723], [8.343, 4.335, 17.274], [1.126, 2.436, 16.202], [0.466, 4.983, 13.218], [0.078, 9.902, 16.357], [2.407, 8.087, 17.415], [3.171, 1.099, 17.193], [1.372, 4.524, 20.88], [8.237, 7.595, 14.692], [9.304, 3.949, 20.383], [0.374, 8.108, 17.151]]}, "structure_after_r2SCAN": {"cell_angstrom": [10.5, 10.5, 30.0], "elements": "Si O Si O O Si Si O Si O O O O Si O Si O O O O Si O Si O O Si Si Si O O O O Si O O Si O O O Si O O O Si O Si O O O O O O O Si Si O O O O O O O Si Si Si O Si O O Si O O Hf Hf Hf Hf Hf O O O Hf Hf O Hf Hf O O O O O O Hf O O O O O O Hf Hf O Hf O O O O O O Hf O O O Hf O Hf O Hf Hf O O O O O Hf O Hf O O O O O Hf Hf O Hf Hf O O O O O O O O O Nb O O O Cs Nb O Cs Cs O O Nb O O O O Cs O Nb", "tags": "11110010100100000000010111100001010100101010001010110011000111111111001122212222211122112112121211111212111212122212112122121212122112212111212211111111111111111111", "positions_angstrom": [[6.979, 4.734, 9.084], [6.654, 4.067, 12.263], [2.976, 2.718, 13.111], [9.535, 1.208, 20.533], [0.617, 8.298, 5.786], [5.634, 7.336, 8.466], [5.236, 4.298, 11.457], [6.863, 6.361, 8.916], [9.02, 9.966, 11.263], [8.092, 10.269, 7.862], [0.619, 5.64, 5.921], [4.879, 7.96, 9.727], [3.835, 1.949, 5.296], [0.667, 4.243, 6.752], [4.625, 6.351, 7.64], [8.202, 0.136, 6.268], [4.425, 3.103, 7.537], [7.179, 9.641, 5.456], [0.771, 4.534, 8.35], [8.822, 2.155, 8.496], [4.677, 1.736, 8.375], [5.629, 4.21, 9.867], [8.435, 2.931, 7.129], [4.124, 10.195, 10.849], [4.508, 5.733, 11.588], [2.988, 6.291, 11.659], [3.202, 1.029, 10.714], [1.352, 7.004, 6.382], [7.817, 1.752, 6.145], [5.42, 7.312, 5.294], [9.778, 3.491, 6.429], [-0.011, 9.908, 10.498], [3.579, 0.453, 5.938], [9.421, 4.127, 12.416], [2.006, 3.444, 6.319], [3.666, 8.718, 10.437], [9.753, 10.49, 5.787], [1.272, 7.04, 8.015], [2.298, 8.827, 9.601], [5.799, 8.831, 5.86], [3.245, 7.891, 11.757], [2.869, 7.014, 5.833], [2.81, 1.346, 12.244], [7.788, 0.97, 8.91], [6.238, 1.427, 8.699], [0.658, 9.84, 6.283], [8.159, 4.234, 10.079], [2.009, 0.063, 5.729], [10.035, 6.412, 9.863], [0.725, 9.852, 7.892], [8.04, 0.476, 10.41], [3.347, 3.951, 16.923], [3.978, 0.544, 7.516], [3.627, 3.347, 6.141], [9.272, 7.015, 11.181], [1.9, 0.861, 9.783], [5.976, 8.555, 7.453], [4.214, 4.76, 5.542], [7.401, 4.099, 7.652], [9.027, 10.252, 12.796], [8.573, 8.424, 10.921], [4.07, 2.056, 9.849], [8.087, 4.57, 11.657], [0.93, 5.954, 9.172], [2.826, 2.56, 16.24], [4.238, 3.349, 12.291], [1.157, 9.974, 9.421], [7.967, 6.178, 11.691], [4.566, 9.791, 5.378], [4.319, 6.324, 6.038], [3.403, 2.491, 14.646], [2.088, 5.859, 10.342], [7.088, 4.568, 22.956], [9.675, 2.815, 24.055], [4.425, 9.817, 24.048], [2.625, 4.554, 18.756], [9.677, 9.814, 24.052], [8.528, 1.068, 24.48], [5.679, 6.316, 22.472], [2.957, 6.317, 22.667], [1.841, 4.568, 22.959], [5.302, 6.231, 20.295], [1.963, 2.673, 19.051], [0.328, 2.772, 20.328], [9.674, 6.314, 24.054], [5.719, 4.57, 24.431], [1.655, 8.123, 20.832], [0.958, 7.218, 18.72], [0.468, 8.07, 24.421], [6.795, 8.035, 20.784], [6.967, 2.769, 18.901], [1.841, 8.068, 22.951], [1.45, 9.856, 18.816], [8.527, 4.568, 24.483], [4.392, 1.212, 20.194], [0.468, 4.563, 24.429], [9.376, 2.336, 15.312], [8.984, 6.331, 19.215], [10.21, 3.961, 16.617], [2.833, 0.845, 18.961], [3.617, 6.365, 18.858], [7.09, 8.063, 22.953], [0.798, 4.829, 17.96], [2.954, 2.82, 22.671], [6.841, 0.993, 20.834], [1.557, 3.456, 12.95], [9.564, 8.158, 20.677], [0.43, 2.81, 22.473], [5.623, 2.793, 20.419], [8.209, 6.314, 22.661], [6.5, 6.298, 18.728], [5.676, 2.826, 22.472], [7.092, 1.068, 22.953], [2.954, 9.818, 22.66], [0.172, 9.886, 20.409], [5.717, 1.069, 24.42], [8.023, 0.972, 19.092], [5.454, 9.721, 20.357], [8.528, 8.06, 24.48], [1.61, 0.965, 20.836], [8.204, 2.819, 22.666], [3.278, 8.071, 24.478], [6.79, 9.788, 18.88], [4.425, 2.819, 24.057], [4.003, 9.64, 18.878], [1.839, 1.067, 22.953], [0.723, 7.44, 15.407], [3.278, 1.066, 24.479], [10.516, 5.025, 14.878], [0.427, 9.819, 22.467], [5.719, 8.068, 24.424], [8.2, 8.173, 19.122], [7.864, 4.724, 18.965], [3.277, 4.571, 24.488], [4.426, 6.318, 24.057], [10.6, 6.314, 20.332], [5.677, 9.813, 22.464], [4.338, 4.264, 19.987], [9.188, 7.94, 17.259], [6.736, 4.622, 20.829], [0.434, 6.313, 22.474], [4.28, 7.989, 20.59], [0.468, 1.063, 24.427], [8.201, 9.815, 22.671], [9.331, 9.898, 18.87], [9.741, 1.073, 16.561], [8.013, 0.613, 16.914], [2.264, 5.894, 13.026], [10.327, 6.78, 12.406], [6.793, 1.591, 14.284], [2.79, 8.115, 19.135], [9.844, 2.207, 18.127], [4.079, 6.488, 15.654], [1.323, 9.576, 13.523], [8.41, 4.516, 17.078], [1.218, 2.514, 16.161], [0.481, 5.039, 13.179], [0.284, 10.049, 16.125], [2.582, 8.221, 17.209], [3.396, 1.307, 17.073], [1.544, 4.712, 20.691], [8.229, 7.849, 14.611], [9.48, 4.211, 20.211], [0.55, 8.258, 16.95]]}, "run_times": ["melt and quench of 2 cells with the learned potential PET-MAD, 64 runs (164 atoms): 2,175 to 7,073 s each on 4 vCPUs (AMD EPYC, Intel Xeon).", "r²SCAN relaxation, 127 runs (164 atoms): 113 to 1,420 s each on 16 vCPUs (AMD EPYC, Intel Xeon).", "HSE06 single point, 4 runs (164 atoms): 481 to 994 s each on 16 vCPUs (AMD EPYC, Intel Xeon)."]}